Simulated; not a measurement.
{"formula": "Ce6Mg23Sn", "space_group": "Fm-3m", "property": "magnetic ground state among collinear orders", "method": {"name": "r²SCAN", "program": "dft", "known_error": "On compounds of Ce, Yb and the actinides in our tests, it told rightly whether a magnet has a net moment or is an antiferromagnet in 29 of 41, and gave moments to 30 of 43 that have no magnetic order. Its competing phases and elements may have used any of our builds. Put on one zero, their energies agreed within 0.13 meV per atom in nine of ten, but about one magnetic run in fifty ended in another state."}, "notes": ["The moments are spins alone, and a site's is that within a sphere whose radius is about 0.4 of its atom's shortest bond.", "The polarisation is averaged over about 0.1 eV.", "r²SCAN leaves the 4f electron of trivalent Ce at the Fermi level, which can make an insulator a metal. A partly filled 4f shell has several states in r²SCAN, and a calculation can end in one that is up to 0.1 eV per atom above the lowest.", "r²SCAN can give a metal moments that are too large, or that the real one lacks, and can choose the wrong order.", "The moment on Ce is the spin alone, without the orbital moment, which opposes the spin and is usually larger."], "caution": "Some of these results are doubtful; see the notes after them.", "values": {"magnetic_order": "ferrimagnetic", "kind_of_order_is_decided_in_this_method": false, "net_moment_μB_per_formula_unit": 2.63, "magnetisation_T": 0.039, "site_moments_μB": {"Ce": [1.07, -1.07]}, "spin_polarisation_at_fermi_level_percent": 4, "list_of_orders": [{"order": "spins opposed in 2/3 of the Ce–Ce pairs at 4.48 Å and 2/3 at 5.87 Å", "energy_meV_per_magnetic_atom": -4.4}, {"order": "spins opposed in none of the Ce–Ce pairs at 4.48 Å and half at 5.87 Å", "energy_meV_per_magnetic_atom": -1.8}, {"order": "spins opposed in 2/3 of the Ce–Ce pairs at 4.48 Å and none at 5.87 Å", "energy_meV_per_magnetic_atom": -1.5}, {"order": "the ground state's order (spins opposed in half of the Ce–Ce pairs at 4.48 Å and half at 5.87 Å)", "energy_meV_per_magnetic_atom": -0.8}, {"order": "parallel spins", "energy_meV_per_magnetic_atom": 0}]}, "structure": {"cell": {"a": 14.632}, "sites": [["Ce", "24e", 0.2837, 0, 0], ["Mg", "4a", 0, 0, 0], ["Mg", "24d", 0, 0.25, 0.25], ["Mg", "32f", 0.1234, 0.1234, 0.1234], ["Mg", "32f", 0.33, 0.33, 0.33], ["Sn", "4b", 0.5, 0.5, 0.5]], "relaxed_in": "r²SCAN", "starting_structure": "a measured one from the Crystallography Open Database"}, "ground_state": {"method": "r²SCAN", "program": "dft", "energy_above_hull_meV_per_atom": 0}, "notes_on_the_results": {"notes": ["By their coarse meshes of k-points, the list's energies can be several meV off.", "The magnetic order is undecided, since the lowest states are too close to rank with confidence. One of them has a net moment of 7.7 μB per formula unit, and the values are for another. Spins are opposed in half of the Ce–Ce pairs at 4.48 Å and in half at 5.87 Å.", "This is the lowest state found from 12 collinear starts. The list's distances and energies, per Ce, are from rougher runs with fewer k-points, on the structure relaxed from parallel spins. With the full k-points, and relaxed only where that promised a gain, this state lies 0.5 meV per Ce below parallel spins. Relaxing this order promised next to no gain, so its structure is the one to which the parallel start relaxed. The order that is lowest in the list ends 74 meV per Ce above this one. The list leaves out further states, from −0.5 up.", "Its bands and formation energy have no values with spin–orbit coupling, since the run with it ended with other moments than the run without, which may or may not be the coupling's doing.", "The sizes of their spin moments in μB with the coupling, and in brackets without it, are: Ce 1.05 (1.07), net 5.32 (2.70) per formula unit."]}}